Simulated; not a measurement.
{"formula": "Mg3Sc2TaN6", "space_group": "C2/m", "property": "optical response and colour of a metal", "method": {"name": "r²SCAN", "program": "dft", "known_error": "In our tests on 21 metals, its reflectance near 633 nm missed the measured one by 4 percentage points in the median, but by 19 to 28 in copper, TiN and AuAl₂, and in an earlier test by 38 in VN."}, "notes": ["The spectrum is that of independent particles, without local fields or spin–orbit coupling. The free electrons' damping isn't calculated, but taken as 0.1 eV. The transitions between bands are smeared by 0.1 eV, and their lifetimes, which would smooth peaks and dips, are left out.", "A reflectance is a flat surface's at normal incidence, and the colour is that of its mirror reflection in daylight. They and ε are means over polarisations. The film is free-standing and has that mean ε, and the sunlight is AM1.5G. The sphere is far smaller than the wavelength, and a value for a range is a mean over photon energy. The dip is the lowest clear local minimum from 390 to 750 nm, and its place is only rough.", "The lowest plasmon is taken as the first energy at which ε₁ rises through zero with an ε₂ under 2, or under 5 if that zero is sharp. The strongest peak of energy loss can lie far higher."], "values": {"unscreened_plasma_energy_of_free_electrons_eV": 2.83, "least_unscreened_plasma_energy_over_polarisations_eV": 2.39, "polarisation_of_plasmon_and_onset": "in the direction in which the crystal conducts best", "lowest_plasmon_eV": 1.39, "interband_onset_eV": null, "width_of_clear_window_above_plasmon_eV": 0.0, "reflectance_percent": {"450 nm": 22, "550 nm": 17, "633 nm": 14, "650 nm": 13}, "permittivity_at_633_nm": {"ε1": 4.5, "ε2": 1.3}, "dip_in_reflectance": {"wavelength_nm": 720, "reflectance_percent": 8}, "interband_ε2": {"0.5 eV": 20, "0.75 eV": 10, "1 eV": 4.1, "1.25 eV": 2.9, "1.5 eV": 2.3, "2 eV": 1.3, "3 eV": 2.3, "5 eV": 4.0}, "colour_CIELAB": {"L*": 48, "a*": 2, "b*": -11, "C*": 11}, "sunlight_absorbed_by_an_opaque_piece_percent": 70, "daylight_through_a_10_nm_film_percent": 81, "width_of_hyperbolic_range_eV": 0.0, "absorption_of_a_small_sphere_in_water_um2_per_um3": {"400 to 700 nm": 3.7, "700 to 1350 nm": 18}, "mean_interband_ε2_from_800_to_2500_nm": 6.9}, "structure": {"cell": {"a": 5.437, "b": 9.413, "c": 5.374, "beta": 109.8}, "sites": [["Mg", "2a", 0, 0, 0], ["Mg", "4g", 0, 0.3323, 0], ["Sc", "4h", 0, 0.1666, 0.5], ["Ta", "2d", 0, 0.5, 0.5], ["N", "4i", 0.2588, 0, 0.7347], ["N", "8j", 0.2395, 0.3399, 0.7385]], "relaxed_in": "r²SCAN", "starting_structure": "a calculated one from the Alexandria database"}, "ground_state": {"method": "r²SCAN", "program": "dft", "energy_above_hull_meV_per_atom": 76, "magnetic_order": "none"}, "notes_on_the_results": {"notes": ["The free electrons' plasma energy is 2.83 eV (3.0 along a, 3.0 along b and 2.4 perpendicular to the ab plane). The plasmon is given for light polarised in the direction in which the crystal conducts best. With the transitions between bands, the lowest plasmon lies at 1.39 eV, where that polarisation's ε₁ rises through zero and ε₂, with the free electrons' part, is 1.6.", "Up to 8 eV, the mean ε₂ of the transitions between bands has local peaks of 1.6 at 2.2 eV and 10 at 3.9 eV. For light polarised in the direction in which the crystal conducts best, the ε₂ of the transitions between bands is already over 1 at 0.3 eV, the lowest energy that is looked at, so no onset is given. But it falls under 1 higher up. Counting only energies below 5 eV, it stays there longest from 1.61 eV, and that stretch ends at 2.16 eV. It is over 1 at the plasmon, so no clear window, in which it would stay under 1, opens there.", "At 633 nm, depending on the polarisation, the reflectance runs from 13 to 16%, a contrast of 3 points.", "Between 0.5 and 5 eV, a small sphere of it in water absorbs with its most prominent peak at 1.20 eV, where its cross-section for each volume is 46 μm² per μm³ and ε is −3.2 + 1.9i for the polarisation that absorbs most. The sphere's plasmon needs ε₁ near −3.5 and a small ε₂.", "From 0.96 eV to 1.40 eV, ε₁ is negative for one polarisation and positive for another, and that is the widest of several such stretches. But to count as hyperbolic it has to be larger in size than ε₂ in both, and no such range is 0.05 eV wide. Within that stretch it comes nearest at 1.28 eV, where ε is −1.7 + 1.8i along b and 1.8 + 6.3i nearly perpendicular to the ab plane.", "The remaining notes are on the crystal's structure and ground state.", "The ground state's Fermi level lies about 0.5 eV below a gap of about 1.7 eV, with 1 hole between them for every 12 atoms."]}, "run_times": {"this_property": ["r²SCAN single point with independent-particle optics (12 atoms, 8×8×8 k-mesh, 107 bands, k·p interpolation between the k-points): 19 s on 16 vCPUs (AMD EPYC)."]}}